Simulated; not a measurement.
{"formula": "Ba3InSe4Cl", "space_group": "I4/mcm", "property": "electronic permittivity and Born charges", "method": {"name": "HSE06 perturbation theory, with the ions held, on the structure from r²SCAN+rVV10", "program": "dft", "known_error": "In our tests of HSE06 on 19 crystals without moments, the electronic permittivity was typically 2% from the measured one, and at worst 35% too low."}, "notes": ["The indices and the reflectance, at normal incidence, hold well below the gap and above the vibrations, and the polarisability is by Clausius and Mossotti's relation. A single permittivity is a mean over directions, and the single index and the reflectance follow from the mean electronic permittivity. The principal indices are listed lowest first, and the birefringence is their spread.", "Tensors have x along a and y in the plane of a and b, and a Born tensor is that of the atom at its site's listed position, with a row for each direction of the field. An element's sites are numbered in the structure's order.", "The structure's stability wasn't tested in HSE06.", "The remaining notes are on the crystal's structure and ground state.", "The gap in r²SCAN+rVV10 is typically 20 to 30% too narrow, by our tests."], "structure": {"cell": {"a": 8.527, "c": 15.142}, "sites": [["Ba", "4a", 0, 0, 0.25], ["Ba", "8h", 0.1527, 0.6527, 0], ["In", "4b", 0, 0.5, 0.25], ["Se", "16l", 0.1627, 0.6627, 0.3575], ["Cl", "4c", 0, 0, 0]], "relaxed_in": "r²SCAN+rVV10", "starting_structure": "a measured one from the Crystallography Open Database"}, "values": {"electronic_permittivity": 5.12, "refractive_index": 2.26, "principal_refractive_indices": [2.228, 2.228, 2.329], "birefringence": 0.101, "reflectance_below_the_gap": 0.15, "electronic_polarisability_Å3_per_formula_unit": 38.0, "electronic_permittivity_tensor": [[4.97, 0, 0], [0, 4.97, 0], [0, 0, 5.43]], "born_charges_e": [{"site": "Ba1", "mean": 2.77, "tensor": [[2.98, 0, 0], [0, 2.98, 0], [0, 0, 2.33]]}, {"site": "Ba2", "mean": 2.72, "tensor": [[2.58, 0.35, 0], [0.35, 2.58, 0], [0, 0, 3.0]]}, {"site": "In", "mean": 2.69, "tensor": [[2.47, 0, 0], [0, 2.47, 0], [0, 0, 3.15]]}, {"site": "Se", "mean": -2.31, "tensor": [[-2.2, -0.28, -0.33], [-0.28, -2.2, -0.33], [-0.31, -0.31, -2.54]]}, {"site": "Cl", "mean": -1.64, "tensor": [[-1.79, 0.13, 0], [-0.13, -1.79, 0], [0, 0, -1.34]]}]}, "ground_state": {"method": "r²SCAN+rVV10", "program": "dft", "energy_above_hull_meV_per_atom": 0, "magnetic_order": "none"}, "run_times": {"this_property": ["HSE06 single point (18 atoms, 2×2×2 k-mesh): 13 s on 16 vCPUs (AMD EPYC).", "HSE06 DFPT permittivity and Born charges with their ground state (18 atoms, 2×2×2 k-mesh, further k-points of its own for the field's response): 46 s on 32 vCPUs (AMD EPYC).", "Together these used 28 vCPU-minutes."]}}